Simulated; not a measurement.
{"formula": "Na4La3BiS8", "space_group": "R-3m", "property": "effective masses", "method": {"name": "r²SCAN+rVV10 without spin–orbit coupling or phonons, as the bare bands' conductivity masses, averaged over each edge's carriers at 300 K", "program": "The DFT code and BoltzTraP2 26.3.1", "known_error": "Without spin–orbit coupling, masses in compounds of Tl, Pb, Bi, Po or At can be far off, and in our tests on two lead chalcogenides were about four times the measured ones or more."}, "notes": ["A carrier's mass is the harmonic mean over directions.", "The distance to the next band is the least at one k-point, among the states within 0.1 eV of the edge.", "Spin–orbit coupling on its heavy atoms can change the masses markedly.", "The calculated cell is nearly 4 copies of a smaller one. That folds the bands, so the next band can be the same one, brought from another wavevector.", "The remaining notes are on the crystal's structure and ground state.", "Without spin–orbit coupling, the gap in r²SCAN+rVV10 of a compound of Pb, Bi or Po can be far wider than the real one, as it is in PbTe and Bi₂Te₃.", "With spin–orbit coupling a gap in r²SCAN+rVV10 is usually too narrow, so it needn't be nearer the real one than the gap without."], "structure": {"cell": {"a": 8.325, "c": 19.748}, "sites": [["Na", "3a", 0, 0, 0], ["Na", "9e", 0.5, 0, 0], ["La", "9d", 0.5, 0, 0.5], ["Bi", "3b", 0, 0, 0.5], ["S", "6c", 0, 0, 0.2465], ["S", "18h", 0.1643, 0.8357, 0.5799]], "relaxed_in": "r²SCAN+rVV10", "starting_structure": "a calculated one from the Alexandria database"}, "values": {"electron_mass_mₑ": 0.68, "electron_masses_by_direction_mₑ": {"in the ab plane": 0.58, "along c": 1.0}, "electron_density_of_states_mass_mₑ": 1.1, "effective_density_of_conduction_states_at_300_K_per_cm3": 2.9e+19, "distance_to_the_next_conduction_band_eV": 0.0, "hole_mass_mₑ": 1.0, "hole_masses_by_direction_mₑ": {"in the ab plane": 0.82, "along c": 2.0}, "hole_density_of_states_mass_mₑ": 3.1, "effective_density_of_valence_states_at_300_K_per_cm3": 1.4e+20, "distance_to_the_next_valence_band_eV": 0.34}, "ground_state": {"method": "r²SCAN+rVV10", "program": "dft", "energy_above_hull_meV_per_atom": 1, "magnetic_order": "none"}, "run_times": {"this_property": ["r²SCAN+rVV10 single point with band energies (16 atoms, 3×3×3 k-mesh, bands at 19 k-points): 21 s on 4 vCPUs (Intel Xeon).", "r²SCAN+rVV10 single point with band energies, 5 runs (16 atoms, 3×3×3 k-mesh): from 8 s (bands at 137 k-points) to 37 s (bands at 320 k-points) on 16 vCPUs, summing to 1.9 min.", "BoltzTraP2, band interpolation and Boltzmann transport (16 atoms, 8 bands, 537 irreducible k-points): 12 s on 4 vCPUs (AMD EPYC).", "Together these used 33 vCPU-minutes."]}}